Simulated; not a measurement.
{"formula": "LuVO4", "space_group": "I4_1/a", "property": "point defect", "of": {"defect": "Lu vacancy"}, "method": {"name": "r²SCAN supercell at one k-point, searched from several starting structures in PBEsol, corrected for its size, and set against HSE06's band edges", "program": "VASP 6.6.1, with our DFT code for the band edges and the permittivity, and pydefect 0.10.1 for the correction", "known_error": "This sort of defect wasn't checked systematically, but donors' levels deeper than 0.1 eV were 0.4 eV from measured ones on average, and anion vacancies' 0.6 eV; formation energies were 0.5 eV off for Schottky and Frenkel pairs, nearly all in halides, and a like calculation of neutral oxygen vacancies was 0.8 eV off."}, "notes": ["Charges from +3 to −3 were calculated, in a supercell of 60 atoms whose images lie 9.6 Å apart. There, at one mean-value k-point, away from Γ, VASP relaxed 39 defect structures with PBEsol, and then, with r²SCAN, the best at each charge that the defect held. A relaxation stops, often at its first step in the second functional, once it is predicted to gain under 4 meV more in the first or 8 meV in the second, and that gain is counted. One that runs out of steps may have up to 50 meV left. The size correction (after Kumagai and Oba) uses a static permittivity of 12.2 to 17.7 by axis.", "At a charge of −1 or above, the vacancy's holes can bond the anions around it in many ways. So further starting structures brought those anions together, or moved one towards the empty site. The most promising new structures, if any, were also relaxed in r²SCAN, and count where it finds them clearly lower. A still lower one isn't ruled out.", "The remaining notes are on the crystal's structure and ground state.", "A real form can lie above another if it is made at high pressure or temperature. DFT can also misrank two forms, as r²SCAN puts rutile above anatase, and hcp Co above bcc.", "In our tests on thirteen oxides of pentavalent V, the gap in r²SCAN was from 13% narrower than the measured one to 30% wider, and more often wider."], "caution": "Some of these results are doubtful; see the notes after them.", "values": {"host_band_gap_eV": 4.17, "stable_charges": [2, 1, -1, -3], "further_charges_may_be_stable": true, "transition_levels": [{"charges": "+2/+1", "above_valence_band_eV": null, "below_conduction_band_eV": null}, {"charges": "+1/-1", "above_valence_band_eV": 1.36, "below_conduction_band_eV": 2.81}, {"charges": "-1/-3", "above_valence_band_eV": 1.42, "below_conduction_band_eV": 2.76}], "formation_energy_with_fermi_level_at_valence_band_top_eV": {"+3": null, "+2": 3.29, "+1": 4.23, "0": 6.08, "-1": 6.96, "-3": 9.79}, "formation_energy_with_fermi_level_in_mid_gap_eV": 3.53, "growth_for_these_energies": {"favours_the_defect": "most", "chemical_potentials_from_elements_at_0_K_eV": {"Lu": -9.04}, "in_equilibrium_with": ["O₂ gas at 1000 K and 1 bar", "solid V₂O₅ from our own calculations"]}, "opposite_growth": {"chemical_potentials_from_elements_at_0_K_eV": {"Lu": -5.13}, "in_equilibrium_with": ["solid Lu₂O₃ from the Materials Project", "solid LuVO₃ from the Materials Project"], "adds_to_formation_energy_eV": 3.92}, "unpaired_electrons": {"+2": 1, "+1": 0, "-1": 0, "-3": 0}, "capture_of_a_carrier": {"charge_before": 1, "captures": "electron", "zero_phonon_line_eV": 2.33, "relaxation_energy_eV": null, "mean_phonon_energy_meV": null, "huang_rhys_factor": null, "classical_barrier_to_nonradiative_capture_eV": null, "emission_peak_if_radiative_eV": null, "emission_width_at_300_K_eV": null}}, "structure": {"origin_choice": 2, "cell": {"a": 4.97, "c": 10.991}, "sites": [["Lu", "4a", 0, 0.25, 0.125], ["V", "4b", 0, 0.25, 0.625], ["O", "16f", 0.1502, 0.006, 0.2938]], "relaxed_in": "r²SCAN", "starting_structure": "a calculated one from the Materials Project"}, "ground_state": {"method": "r²SCAN", "program": "our DFT code", "energy_above_hull_meV_per_atom": 21, "magnetic_order": "none"}, "notes_on_the_results": {"notes": ["Aligned by the mean electrostatic potential, HSE06's valence-band top lies 0.71 eV below r²SCAN's, and its conduction-band bottom 0.56 eV above r²SCAN's, whose gap is 2.91 eV with the supercell's settings. Unless it is said below, a deep level stays put while those edges move, so its depth changes by that edge's shift.", "The level (+1/−1) takes more than one electron at once (negative U), and there the charge 0 lies 0.49 eV higher. The level (−1/−3) takes more than one electron at once (negative U), and there the charge −2 lies 0.16 eV higher with its hole self-trapped (and its self-interaction taken out).", "At a charge of −3, its 8 nearest O (at first 2.30 to 2.34 Å away) move about 0.2 Å outwards. At a charge of −1, one O atom nearby moves 1.0 Å, and then has 1 O at 1.46 Å. At a charge of +1, one O atom nearby moves 2.2 Å, into the empty site, and then has 2 O at 1.45 Å. At a charge of +2, with one unpaired electron and 80% of the atoms' spin on two O, one O atom nearby moves 2.3 Å, into the empty site, and then has 2 O at 1.32 to 1.42 Å.", "At a charge of +3 it or the atoms near it can rearrange, but the best such structure that was found didn't come out stable: one O atom nearby moves 2.2 Å, into the empty site, and then has 2 O at 1.45 Å, while one other O atom moves 1.2 Å, and 5 atoms have between them formed 3 O–O bonds of 1.45 Å.", "At a charge of +1 the defect can capture an electron from the conduction-band bottom, which frees 2.33 eV. The energy that the atoms then give to phonons is uncertain, since before they move the captured carrier may lie partly in a band, so it isn't given, and nor is what follows from it. Any error in HSE06's gap passes into these energies. This capture is at the level (+1/0), 1.85 eV above the valence-band top and 2.33 eV below the conduction-band bottom. That isn't among the levels above, since the state at a charge of 0 misses being stable by 0.49 eV where it comes nearest. In that state, with one unpaired electron and 66% of the atoms' spin on two O, one O atom nearby moves 1.1 Å, and then has 1 O at 1.34 Å. The electron is taken from its band's edge, though by this method it first traps itself in this crystal, by 0.50 eV, which would lower the zero-phonon line by as much.", "Where this defect's charge is +3, +2 or +1, an atom has left its site, or a carrier lies some way off, so the defect has no clear centre. The size correction's point charge is then put at whichever of several places, among the defect's parts, makes the correction largest. One point charge describes so extended a defect only roughly, so those energies and their levels are less sure.", "With the Fermi level at the valence-band top, V on Lu's site and a distant vacancy of V together may cost less, so there this vacancy may turn into such a pair.", "With the Fermi level at the valence-band top, the formation energy is 8.53 eV at a charge of −2. By these runs that charge is never stable.", "O₂ is taken as no richer than at 1000 K and 1 bar, and all else is at 0 K. With the Fermi level less than 0.91 eV below the conduction-band bottom its energy is below zero, so it would form until it had pushed the Fermi level back.", "The size correction reaches 1.9 eV, so the energy at a charge of −3 is less sure. Only the nearest neighbours are listed, so longer bonds may be left out. In such a compound of V, HSE06's gap may be too wide as well as too narrow, and the levels' depths err with it. The edges' error also passes into the formation energies of charged states, and of those with a shallow or localised carrier.", "At one or more charges, the potentials at the distant atoms, on which the correction for the supercell's size is aligned, disagree among themselves. So that correction is unusually uncertain there, and the values that it's likeliest to spoil aren't given.", "The remaining notes are on the crystal's structure and ground state.", "The crystal's relaxation began in space group C2/c with 12 atoms in the primitive cell, and ended within 0.03 Å of the higher symmetry of space group I4_1/a.", "The crystal lies 21 meV per atom above another structure of this formula, a measured one (COD 9013518) in space group I4_1/amd."]}, "run_times": {"this_property": ["Our DFT code, r²SCAN single point (12 atoms, 75 k-points): 6 s on 4 vCPUs (AMD EPYC).", "Our DFT code, HSE06 single point with band energies (12 atoms, 75 k-points, bands at 2 k-points): 39 s on 16 vCPUs (AMD EPYC).", "Our DFT code, r²SCAN single point with band energies (12 atoms, 128 k-points, bands at 4 k-points): 9 s on 4 vCPUs (AMD EPYC).", "Our DFT code, r²SCAN DFPT Γ-point phonons, permittivity and Born charges with their ground state (12 atoms, 128 k-points, further k-points of its own for the field's response): 24 s on 16 vCPUs (AMD EPYC).", "pydefect, finite-size charge corrections, 50 runs: 2 to 5 s each on 4 vCPUs, summing to 2.4 min.", "Its runs, timed or not, include those on the perfect crystal, and any on an element, but not those behind its hull of competing phases."]}}